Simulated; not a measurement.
{"material": "HfRh on InAs(001)", "family": "metallic compounds on III–V and II–VI semiconductors", "design": {"semiconductor": "InAs", "face": "(001)", "contact": "HfRh"}, "name": "HfRh on InAs(001)", "semiconductor": "InAs", "semiconductor_face": "(001)", "contact": "HfRh", "contact_structure": "relaxed from COD 1522742", "contact_space_group": "Pm-3m", "spin": "none, so any magnetic order is left out", "terminating_element": null, "segregated_element": null, "method": "Periodic cells of alternating semiconductor and contact, each with two interfaces and its own orientation of the contact, which takes the strain. The learned potential PET-MAD chose each cell's endings and arrangement. Our DFT code then relaxed all but the semiconductor's middle in r²SCAN (PAW, 480 eV). A barrier joins r²SCAN's Fermi level to the bulk's HSE06 band edges through the electrostatic potential in that middle, with spin–orbit coupling in the valence edge. It and the interface energy are means of the cell's two interfaces. The interface energy is against the bulk semiconductor and the strained contact, whose strain energy is the learned potential's, at the chemical potentials given, and against the pure element for any added atoms. A relaxation has settled once its forces are under 0.12 eV/Å and the next step promises under 0.03 eV, or once they are under 0.35 eV/Å and two steps have gained under 0.03 eV.", "check_against_measurements": {"summary": "This method failed its comparison with measurements on such contacts. Against 47 published barriers of cleanly laid contacts on III–V crystals, nearly all pure metals and two on an antimony-covered face, it was 0.30 eV off (root mean square), and 0.19 eV too low on average. The difference between two contacts on one crystal was 0.22 eV off, which is worse than the 0.17 eV of predicting none, though the difference between two semiconductors under one metal did beat that. These compounds, the ordered alloys and interface energies are unchecked. So these values are this method's, and aren't known to be a real contact's.", "properties": {}}, "notes": ["arsenic's chemical potential is against its layers as r²SCAN relaxed them, which lie much further apart than in grey arsenic", "every interface is clean and at 0 K; the search lets the outer 3 to 4 Å of each crystal mix, which for a reactive metal can take up most or all of the contact, as that may be only 11 Å thick", "the search is short and can miss the lowest arrangement, and the barriers have no image lowering or band bending", "the k-mesh is shifted to leave out the zone's centre, so states at a band's very edge aren't sampled; a negative barrier means that the Fermi level lies in the band, and its size is rough", "VASP supplied the band edges' small steps from the k-mesh to the true extrema, and the spin–orbit shift"], "caution": "Some of these results are doubtful; see the notes after them.", "electron_barrier_eV": -0.42, "hole_barrier_eV": 0.67, "hse06_band_gap_eV": 0.25, "interface_energy_J_per_m2": 0.48, "values_are": "means over the cells", "cells_without_a_result": 0, "barrier_standard_error_eV": 0.07, "barrier_standard_error_is": "from the 0.14 eV by which such a contact's cells usually scatter", "chemical_potentials_against_the_elements_eV": {"In": -0.39, "As": -0.39, "Hf": -0.87, "Rh": -0.87}, "cells": [{"contact_face": "(110)", "contact_strains_percent": [5.0, -1.1], "area_angstrom2": 93.3, "formula": "As44Hf37In40Rh36", "electron_barrier_eV": -0.48, "hole_barrier_eV": 0.73, "interface_energy_J_per_m2": 0.47, "rough_electron_barriers_at_the_semiconductors_upper_and_lower_faces_from_the_field_in_its_middle_eV": [-0.6, -0.36], "k_mesh": [4, 4, 1], "largest_force_eV_per_angstrom": 0.263, "relaxation_settled": true, "thickest_mixed_layer_angstrom": 0.4, "contact_atoms": 73, "contact_atoms_over_3.6_angstrom_from_the_semiconductors": 49, "structure_from_the_learned_potential": {"lattice_angstrom": [[4.319, 8.638, 0.0], [-8.638, 4.319, 0.0], [-2.044, 4.601, 39.18]], "species": ["Hf", "Hf", "Rh", "Hf", "Rh", "Hf", "Rh", "Hf", "Rh", "Hf", "Rh", "Rh", "Rh", "Rh", "Rh", "Rh", "Rh", "Rh", "Hf", "Hf", "Hf", "Hf", "Hf", "Hf", "As", "As", "As", "As", "In", "In", "In", "In", "In", "As", "As", "As", "As", "As", "In", "In", "In", "In", "In", "As", "As", "As", "As", "As", "In", "In", "In", "In", "In", "As", "As", "As", "As", "As", "In", "In", "In", "In", "In", "As", "As", "As", "As", "As", "In", "In", "In", "In", "In", "As", "As", "As", "As", "As", "In", "In", "In", "In", "In", "As", "As", "As", "As", "As", "In", "In", "In", "In", "In", "As", "As", "As", "As", "As", "In", "In", "In", "In", "In", "Hf", "As", "As", "As", "As", "As", "Hf", "Hf", "Hf", "Hf", "Rh", "Hf", "Rh", "Hf", "Rh", "Rh", "Rh", "Rh", "Rh", "Rh", "Rh", "Hf", "Hf", "Rh", "Hf", "Rh", "Hf", "Rh", "Hf", "Hf", "Rh", "Rh", "Rh", "Rh", "Rh", "Rh", "Hf", "Hf", "Hf", "Hf", "Hf", "Hf", "Rh", "Rh", "Rh", "Rh", "Rh", "Rh", "Hf", "Hf", "Hf", "Hf", "Hf", "Hf"], "cartesian_positions_angstrom": [[-5.928, 5.516, -17.023], [-3.068, 4.128, -16.904], [-6.388, 8.412, -16.893], [-3.804, 9.902, -16.833], [-1.299, 11.276, -16.858], [-0.892, 8.462, -16.797], [-3.412, 6.968, -16.825], [-0.195, 2.635, -16.788], [1.611, 9.868, -16.793], [1.921, 7.0, -16.734], [-4.227, 12.682, -16.716], [-0.582, 5.476, -16.728], [-2.349, 9.17, -14.826], [-7.212, 6.172, -14.88], [-1.791, 3.424, -14.816], [-4.62, 4.628, -14.849], [-5.388, 10.246, -14.746], [0.625, 8.04, -14.688], [-4.9, 7.67, -14.69], [-2.684, 12.025, -14.569], [-2.031, 6.267, -14.488], [0.8, 4.697, -14.432], [0.143, 10.63, -14.416], [3.064, 9.204, -14.338], [-0.037, 2.601, -12.916], [-4.537, 11.476, -12.777], [-4.133, 5.975, -12.781], [-0.004, 6.631, -12.754], [-1.741, 10.701, -11.838], [-2.666, 2.134, -11.719], [-6.476, 6.39, -11.444], [2.135, 6.544, -11.116], [-2.098, 6.432, -11.05], [-6.464, 4.16, -10.052], [-2.165, 8.784, -9.96], [-6.431, 8.562, -9.903], [-2.149, 4.113, -9.907], [2.116, 8.816, -9.866], [-8.6, 4.317, -8.453], [-4.354, 4.318, -8.426], [0.013, 4.244, -8.372], [-4.288, 8.672, -8.355], [-0.03, 8.67, -8.347], [-0.013, 10.829, -6.858], [-4.31, 6.475, -6.898], [-4.321, 10.832, -6.879], [0.02, 2.106, -6.866], [-0.008, 6.454, -6.906], [2.16, 6.478, -5.344], [-2.16, 2.16, -5.344], [-2.16, 6.478, -5.344], [-2.16, 10.797, -5.344], [-6.478, 6.478, -5.344], [2.16, 8.638, -3.818], [-2.16, 4.319, -3.818], [-2.16, 8.638, -3.818], [-6.478, 4.319, -3.818], [2.16, 4.319, -3.818], [-4.319, 8.638, -2.29], [0.0, 0.0, -2.29], [0.0, 4.319, -2.29], [0.0, 8.638, -2.29], [-4.319, 4.319, -2.29], [-4.319, 10.797, -0.764], [0.0, 2.16, -0.764], [0.0, 6.478, -0.764], [-4.319, 2.16, -0.764], [-4.319, 6.478, -0.764], [-2.16, 6.478, 0.764], [-2.16, 10.797, 0.764], [-6.478, 6.478, 0.764], [2.16, 6.478, 0.764], [-2.16, 2.16, 0.764], [-2.16, 8.638, 2.29], [-6.478, 4.319, 2.29], [2.16, 4.319, 2.29], [2.16, 8.638, 2.29], [-2.16, 4.319, 2.29], [0.0, 4.319, 3.818], [0.0, 8.638, 3.818], [-4.319, 4.319, 3.818], [-4.319, 8.638, 3.818], [4.319, 8.638, 3.818], [0.0, 6.478, 5.344], [-4.319, 2.16, 5.344], [-4.319, 6.478, 5.344], [-4.319, 10.797, 5.344], [0.0, 2.16, 5.344], [-6.466, 6.489, 6.794], [2.161, 6.532, 6.793], [-2.182, 2.181, 6.891], [-2.164, 6.43, 6.952], [-2.148, 10.808, 6.832], [-6.152, 4.347, 8.308], [1.937, 4.352, 8.263], [-2.431, 4.256, 8.519], [2.174, 8.582, 8.451], [-2.249, 8.741, 8.467], [-8.355, 4.405, 9.553], [-4.583, 8.866, 9.681], [-0.19, 4.168, 9.792], [-4.477, 4.322, 10.43], [-1.352, 9.175, 10.949], [1.958, 7.805, 11.014], [-0.312, 6.486, 11.064], [1.112, 10.219, 11.319], [-4.026, 6.89, 11.378], [0.353, 2.104, 11.429], [-4.136, 10.984, 11.539], [-7.253, 4.47, 13.071], [-5.04, 8.758, 13.107], [-4.361, 3.046, 13.22], [-2.124, 7.243, 13.197], [-2.362, 10.14, 13.357], [-1.483, 1.632, 13.348], [-4.867, 5.695, 13.45], [0.696, 5.845, 13.426], [2.952, 7.4, 13.457], [0.321, 8.764, 13.494], [1.202, 3.22, 13.531], [-1.824, 4.419, 13.68], [-3.645, 8.058, 15.315], [-5.87, 3.72, 15.421], [0.003, 0.713, 15.402], [-3.968, 10.945, 15.455], [-6.109, 6.636, 15.555], [-0.764, 6.713, 15.545], [-3.276, 5.201, 15.59], [2.254, 5.18, 15.575], [-1.146, 9.533, 15.589], [-3.015, 2.276, 15.611], [-0.366, 3.716, 15.676], [1.745, 8.137, 15.661], [1.24, 3.286, 17.874], [3.314, 7.474, 17.813], [-1.708, 4.746, 17.864], [0.307, 8.919, 17.906], [-4.64, 6.02, 17.902], [-2.465, 10.567, 17.813], [-1.47, 1.674, 17.859], [0.744, 5.991, 17.799], [-4.333, 3.128, 17.824], [-2.182, 7.432, 17.819], [-7.228, 4.608, 17.751], [-4.937, 8.879, 17.792], [-0.053, 0.82, 20.095], [2.274, 5.358, 19.945], [-3.041, 2.236, 20.126], [-0.738, 6.77, 20.019], [-5.747, 3.892, 20.05], [-3.651, 7.915, 20.116], [1.764, 8.108, 20.074], [-0.398, 3.73, 20.038], [-1.195, 9.546, 20.113], [-3.236, 5.15, 20.138], [-3.939, 11.0, 20.079], [-6.164, 6.652, 20.093]]}, "structure_relaxed_in_r2scan": {"lattice_angstrom": [[4.319, 8.638, 0.0], [-8.638, 4.319, 0.0], [-2.127, 4.383, 39.313]], "species": ["Hf", "Hf", "Rh", "Hf", "Rh", "Hf", "Rh", "Hf", "Rh", "Hf", "Rh", "Rh", "Rh", "Rh", "Rh", "Rh", "Rh", "Rh", "Hf", "Hf", "Hf", "Hf", "Hf", "Hf", "As", "As", "As", "As", "In", "In", "In", "In", "In", "As", "As", "As", "As", "As", "In", "In", "In", "In", "In", "As", "As", "As", "As", "As", "In", "In", "In", "In", "In", "As", "As", "As", "As", "As", "In", "In", "In", "In", "In", "As", "As", "As", "As", "As", "In", "In", "In", "In", "In", "As", "As", "As", "As", "As", "In", "In", "In", "In", "In", "As", "As", "As", "As", "As", "In", "In", "In", "In", "In", "As", "As", "As", "As", "As", "In", "In", "In", "In", "In", "Hf", "As", "As", "As", "As", "As", "Hf", "Hf", "Hf", "Hf", "Rh", "Hf", "Rh", "Hf", "Rh", "Rh", "Rh", "Rh", "Rh", "Rh", "Rh", "Hf", "Hf", "Rh", "Hf", "Rh", "Hf", "Rh", "Hf", "Hf", "Rh", "Rh", "Rh", "Rh", "Rh", "Rh", "Hf", "Hf", "Hf", "Hf", "Hf", "Hf", "Rh", "Rh", "Rh", "Rh", "Rh", "Rh", "Hf", "Hf", "Hf", "Hf", "Hf", "Hf"], "cartesian_positions_angstrom": [[-5.881, 5.554, -17.01], [-3.056, 4.124, -17.022], [-6.353, 8.429, -16.951], [-3.805, 9.946, -16.879], [-1.273, 11.235, -16.905], [-0.9, 8.479, -16.8], [-3.443, 7.012, -16.879], [-0.181, 2.666, -17.0], [1.621, 9.863, -16.869], [1.942, 7.021, -16.762], [-4.182, 12.735, -16.828], [-0.545, 5.658, -16.868], [-2.432, 9.103, -14.858], [-7.374, 6.309, -14.985], [-1.615, 3.478, -14.986], [-4.625, 4.526, -14.911], [-5.362, 10.228, -14.792], [0.639, 8.061, -14.722], [-4.93, 7.67, -14.666], [-2.689, 12.046, -14.615], [-2.054, 6.243, -14.539], [0.794, 4.718, -14.491], [0.151, 10.609, -14.403], [3.085, 9.261, -14.394], [-0.0, 2.641, -12.868], [-4.545, 11.507, -12.823], [-4.165, 5.885, -12.841], [-0.01, 6.655, -12.795], [-1.763, 10.694, -11.893], [-2.634, 2.072, -11.743], [-6.482, 6.38, -11.399], [2.134, 6.554, -11.149], [-2.123, 6.405, -11.134], [-6.46, 4.128, -10.023], [-2.186, 8.756, -9.993], [-6.423, 8.584, -9.882], [-2.145, 4.099, -9.931], [2.112, 8.8, -9.833], [-8.595, 4.315, -8.446], [-4.338, 4.316, -8.437], [0.005, 4.257, -8.389], [-4.277, 8.673, -8.357], [-0.059, 8.658, -8.369], [-0.014, 10.82, -6.852], [-4.31, 6.472, -6.885], [-4.318, 10.829, -6.858], [0.017, 2.12, -6.858], [-0.012, 6.458, -6.89], [2.16, 6.478, -5.344], [-2.16, 2.16, -5.344], [-2.16, 6.478, -5.344], [-2.16, 10.797, -5.344], [-6.478, 6.478, -5.344], [2.16, 8.638, -3.818], [-2.16, 4.319, -3.818], [-2.16, 8.638, -3.818], [-6.478, 4.319, -3.818], [2.16, 4.319, -3.818], [-4.319, 8.638, -2.29], [0.0, 0.0, -2.29], [0.0, 4.319, -2.29], [0.0, 8.638, -2.29], [-4.319, 4.319, -2.29], [-4.319, 10.797, -0.764], [0.0, 2.16, -0.764], [0.0, 6.478, -0.764], [-4.319, 2.16, -0.764], [-4.319, 6.478, -0.764], [-2.16, 6.478, 0.764], [-2.16, 10.797, 0.764], [-6.478, 6.478, 0.764], [2.16, 6.478, 0.764], [-2.16, 2.16, 0.764], [-2.16, 8.638, 2.29], [-6.478, 4.319, 2.29], [2.16, 4.319, 2.29], [2.16, 8.638, 2.29], [-2.16, 4.319, 2.29], [0.0, 4.319, 3.818], [0.0, 8.638, 3.818], [-4.319, 4.319, 3.818], [-4.319, 8.638, 3.818], [4.319, 8.638, 3.818], [0.0, 6.478, 5.344], [-4.319, 2.16, 5.344], [-4.319, 6.478, 5.344], [-4.319, 10.797, 5.344], [0.0, 2.16, 5.344], [-6.463, 6.507, 6.804], [2.167, 6.553, 6.834], [-2.18, 2.2, 6.91], [-2.163, 6.456, 6.978], [-2.155, 10.799, 6.854], [-6.14, 4.364, 8.291], [1.936, 4.353, 8.276], [-2.424, 4.275, 8.534], [2.156, 8.638, 8.465], [-2.211, 8.739, 8.478], [-8.352, 4.471, 9.523], [-4.558, 8.833, 9.682], [-0.179, 4.21, 9.855], [-4.48, 4.375, 10.449], [-1.446, 9.184, 11.049], [2.008, 7.863, 11.044], [-0.252, 6.566, 11.05], [1.059, 10.23, 11.386], [-4.013, 6.927, 11.472], [0.407, 2.122, 11.469], [-4.156, 11.041, 11.41], [-7.253, 4.48, 13.139], [-4.975, 8.845, 13.165], [-4.32, 3.144, 13.263], [-2.082, 7.254, 13.276], [-2.356, 10.406, 13.464], [-1.479, 1.695, 13.338], [-4.868, 5.718, 13.522], [0.699, 5.828, 13.406], [3.034, 7.288, 13.489], [0.286, 8.726, 13.5], [1.288, 3.286, 13.554], [-1.792, 4.484, 13.723], [-3.536, 8.25, 15.482], [-5.82, 3.807, 15.599], [-0.064, 0.78, 15.516], [-3.967, 11.004, 15.54], [-6.064, 6.682, 15.639], [-0.684, 6.754, 15.642], [-3.254, 5.212, 15.661], [2.263, 5.239, 15.627], [-1.098, 9.568, 15.578], [-2.94, 2.299, 15.705], [-0.325, 3.686, 15.681], [1.759, 8.164, 15.625], [1.28, 3.316, 17.874], [3.231, 7.383, 17.843], [-1.643, 4.644, 17.862], [0.276, 8.806, 17.915], [-4.783, 5.664, 17.942], [-2.539, 10.444, 17.807], [-1.496, 1.67, 17.974], [0.746, 5.947, 17.819], [-4.395, 2.989, 17.893], [-2.232, 7.318, 17.872], [-7.312, 4.544, 17.854], [-4.932, 8.766, 17.925], [-0.159, 0.596, 20.196], [2.151, 5.297, 20.03], [-3.188, 2.016, 20.226], [-0.728, 6.54, 20.083], [-5.906, 3.553, 20.205], [-3.806, 7.486, 20.134], [1.678, 7.968, 20.14], [-0.364, 3.636, 20.104], [-1.306, 9.33, 20.134], [-3.295, 4.85, 20.157], [-4.04, 10.823, 20.142], [-6.27, 6.415, 20.147]]}}, {"contact_face": "(110)", "contact_strains_percent": [-0.4, -6.1], "area_angstrom2": 56.0, "formula": "As25Hf24In21Rh24", "electron_barrier_eV": -0.51, "hole_barrier_eV": 0.76, "interface_energy_J_per_m2": 0.35, "rough_electron_barriers_at_the_semiconductors_upper_and_lower_faces_from_the_field_in_its_middle_eV": [-0.58, -0.45], "k_mesh": [6, 4, 1], "largest_force_eV_per_angstrom": 0.036, "relaxation_settled": true, "thickest_mixed_layer_angstrom": 0.0, "contact_atoms": 48, "contact_atoms_over_3.6_angstrom_from_the_semiconductors": 32, "structure_from_the_learned_potential": {"lattice_angstrom": [[4.319, 4.319, 0.0], [-8.638, 4.319, 0.0], [3.65, 0.641, 37.844]], "species": ["Hf", "Hf", "Hf", "Hf", "Rh", "Rh", "Rh", "Rh", "Rh", "Rh", "Rh", "Rh", "Hf", "Hf", "Hf", "Hf", "As", "As", "As", "In", "In", "In", "As", "As", "As", "In", "In", "In", "As", "As", "As", "In", "In", "In", "As", "As", "As", "In", "In", "In", "As", "As", "As", "In", "In", "In", "As", "As", "As", "In", "In", "In", "As", "As", "As", "In", "In", "In", "As", "As", "As", "As", "Hf", "Hf", "Hf", "Hf", "Rh", "Rh", "Rh", "Rh", "Rh", "Rh", "Rh", "Rh", "Hf", "Hf", "Hf", "Hf", "Rh", "Rh", "Rh", "Rh", "Hf", "Hf", "Hf", "Hf", "Rh", "Rh", "Rh", "Rh", "Hf", "Hf", "Hf", "Hf"], "cartesian_positions_angstrom": [[-1.549, 5.885, -14.574], [-3.716, 3.712, -14.574], [1.616, 2.669, -14.547], [-0.532, 0.528, -14.543], [-4.296, 6.447, -14.469], [-6.453, 4.286, -14.419], [1.132, 5.317, -14.238], [-1.068, 3.239, -14.219], [-4.824, 2.664, -12.43], [0.562, 1.582, -12.388], [-2.752, 4.942, -12.373], [2.804, 3.621, -12.349], [-3.194, 7.52, -12.045], [-5.377, 5.356, -12.043], [-2.138, 2.125, -11.886], [0.021, 4.289, -11.803], [-2.178, 4.119, -10.072], [2.187, 4.462, -10.065], [-6.485, 4.304, -9.866], [-0.003, 4.315, -8.448], [-4.271, 4.287, -8.369], [4.27, 4.346, -8.358], [-4.317, 6.472, -6.898], [-0.011, 2.194, -6.887], [0.011, 6.439, -6.892], [-2.16, 2.16, -5.344], [-2.16, 6.478, -5.344], [2.16, 2.16, -5.344], [-2.16, 4.319, -3.818], [-6.478, 4.319, -3.818], [2.16, 4.319, -3.818], [-4.319, 8.638, -2.29], [0.0, 4.319, -2.29], [-4.319, 4.319, -2.29], [0.0, 2.16, -0.764], [-4.319, 2.16, -0.764], [-4.319, 6.478, -0.764], [-2.16, 6.478, 0.764], [-6.478, 6.478, 0.764], [-2.16, 2.16, 0.764], [-6.478, 4.319, 2.29], [2.16, 4.319, 2.29], [-2.16, 4.319, 2.29], [0.0, 4.319, 3.818], [-4.319, 4.319, 3.818], [0.0, 0.0, 3.818], [-4.319, 2.16, 5.344], [-4.319, 6.478, 5.344], [0.0, 2.16, 5.344], [-6.473, 6.476, 6.873], [-2.16, 2.164, 6.792], [-2.166, 6.494, 6.875], [-2.128, 4.273, 8.351], [2.13, 4.373, 8.351], [-6.479, 4.325, 8.504], [-0.068, 0.189, 9.909], [-4.252, 4.144, 9.906], [-0.001, 4.325, 9.912], [-0.214, 2.236, 11.622], [-4.092, 2.092, 11.608], [-3.208, 5.866, 11.636], [-5.456, 7.137, 11.652], [0.0, 4.326, 13.374], [-2.158, 2.166, 13.453], [-5.37, 5.367, 13.611], [-3.285, 7.625, 13.611], [-2.67, 4.828, 13.915], [2.661, 3.83, 13.959], [-4.964, 2.747, 13.924], [0.632, 1.601, 13.965], [1.056, 5.4, 15.823], [-1.082, 3.263, 15.823], [-4.318, 6.476, 15.916], [-6.478, 4.316, 15.994], [-3.772, 3.751, 16.121], [-0.568, 0.606, 16.16], [-1.63, 5.923, 16.124], [1.608, 2.747, 16.166], [2.64, 3.818, 18.722], [-4.945, 2.761, 18.591], [0.479, 1.66, 18.758], [-2.776, 4.912, 18.595], [-2.204, 2.186, 18.415], [-5.47, 5.448, 18.456], [-0.047, 4.343, 18.404], [-3.316, 7.615, 18.452], [0.996, 5.457, 20.725], [-6.53, 4.342, 20.822], [-1.167, 3.302, 20.75], [-4.375, 6.507, 20.804], [-3.845, 3.821, 20.946], [1.546, 2.756, 21.03], [-1.685, 5.978, 20.943], [-0.618, 0.592, 21.033]]}, "structure_relaxed_in_r2scan": {"lattice_angstrom": [[4.319, 4.319, 0.0], [-8.638, 4.319, 0.0], [2.759, -0.281, 38.057]], "species": ["Hf", "Hf", "Hf", "Hf", "Rh", "Rh", "Rh", "Rh", "Rh", "Rh", "Rh", "Rh", "Hf", "Hf", "Hf", "Hf", "As", "As", "As", "In", "In", "In", "As", "As", "As", "In", "In", "In", "As", "As", "As", "In", "In", "In", "As", "As", "As", "In", "In", "In", "As", "As", "As", "In", "In", "In", "As", "As", "As", "In", "In", "In", "As", "As", "As", "In", "In", "In", "As", "As", "As", "As", "Hf", "Hf", "Hf", "Hf", "Rh", "Rh", "Rh", "Rh", "Rh", "Rh", "Rh", "Rh", "Hf", "Hf", "Hf", "Hf", "Rh", "Rh", "Rh", "Rh", "Hf", "Hf", "Hf", "Hf", "Rh", "Rh", "Rh", "Rh", "Hf", "Hf", "Hf", "Hf"], "cartesian_positions_angstrom": [[-1.622, 5.862, -14.657], [-3.776, 3.697, -14.623], [1.595, 2.632, -14.636], [-0.578, 0.486, -14.616], [-4.328, 6.416, -14.29], [-6.497, 4.251, -14.249], [1.076, 5.296, -14.173], [-1.097, 3.201, -14.182], [-4.852, 2.634, -12.386], [0.526, 1.567, -12.367], [-2.745, 4.905, -12.333], [2.752, 3.615, -12.316], [-3.236, 7.486, -12.026], [-5.395, 5.352, -12.039], [-2.163, 2.113, -11.896], [0.007, 4.257, -11.877], [-2.172, 4.076, -10.028], [2.155, 4.477, -10.026], [-6.504, 4.306, -9.836], [-0.012, 4.311, -8.47], [-4.269, 4.276, -8.381], [4.241, 4.348, -8.365], [-4.32, 6.468, -6.879], [-0.007, 2.194, -6.864], [0.003, 6.434, -6.869], [-2.16, 2.16, -5.344], [-2.16, 6.478, -5.344], [2.16, 2.16, -5.344], [-2.16, 4.319, -3.818], [-6.478, 4.319, -3.818], [2.16, 4.319, -3.818], [-4.319, 8.638, -2.29], [0.0, 4.319, -2.29], [-4.319, 4.319, -2.29], [0.0, 2.16, -0.764], [-4.319, 2.16, -0.764], [-4.319, 6.478, -0.764], [-2.16, 6.478, 0.764], [-6.478, 6.478, 0.764], [-2.16, 2.16, 0.764], [-6.478, 4.319, 2.29], [2.16, 4.319, 2.29], [-2.16, 4.319, 2.29], [0.0, 4.319, 3.818], [-4.319, 4.319, 3.818], [0.0, 0.0, 3.818], [-4.319, 2.16, 5.344], [-4.319, 6.478, 5.344], [0.0, 2.16, 5.344], [-6.473, 6.457, 6.892], [-2.159, 2.17, 6.81], [-2.161, 6.515, 6.894], [-2.105, 4.294, 8.333], [2.131, 4.364, 8.329], [-6.47, 4.33, 8.526], [-0.1, 0.191, 9.927], [-4.196, 4.178, 9.927], [0.016, 4.341, 9.936], [-0.196, 2.252, 11.597], [-4.056, 2.115, 11.581], [-3.115, 5.948, 11.629], [-5.489, 7.077, 11.651], [0.034, 4.353, 13.407], [-2.131, 2.196, 13.471], [-5.309, 5.371, 13.64], [-3.252, 7.648, 13.636], [-2.618, 4.858, 13.91], [2.683, 3.855, 13.928], [-4.92, 2.765, 13.937], [0.689, 1.609, 13.944], [1.108, 5.44, 15.809], [-1.02, 3.293, 15.786], [-4.279, 6.516, 15.948], [-6.439, 4.357, 15.992], [-3.714, 3.784, 16.147], [-0.529, 0.646, 16.152], [-1.579, 5.958, 16.146], [1.644, 2.786, 16.159], [2.604, 3.816, 18.751], [-4.957, 2.75, 18.646], [0.443, 1.66, 18.773], [-2.798, 4.904, 18.669], [-2.235, 2.176, 18.484], [-5.49, 5.444, 18.497], [-0.085, 4.33, 18.457], [-3.344, 7.617, 18.504], [0.985, 5.466, 20.671], [-6.551, 4.372, 20.703], [-1.178, 3.302, 20.698], [-4.398, 6.53, 20.708], [-3.861, 3.831, 21.149], [1.532, 2.774, 21.184], [-1.699, 5.991, 21.129], [-0.621, 0.6, 21.196]]}}, {"contact_face": "(100)", "contact_strains_percent": [-1.1, -1.1], "area_angstrom2": 93.3, "formula": "As43Hf37In41Rh45", "electron_barrier_eV": -0.31, "hole_barrier_eV": 0.56, "interface_energy_J_per_m2": 0.69, "rough_electron_barriers_at_the_semiconductors_upper_and_lower_faces_from_the_field_in_its_middle_eV": [-0.24, -0.38], "k_mesh": [4, 4, 1], "largest_force_eV_per_angstrom": 0.098, "relaxation_settled": true, "thickest_mixed_layer_angstrom": 0.2, "contact_atoms": 82, "contact_atoms_over_3.6_angstrom_from_the_semiconductors": 49, "structure_from_the_learned_potential": {"lattice_angstrom": [[4.319, 8.638, 0.0], [-8.638, 4.319, 0.0], [1.299, 2.171, 39.555]], "species": ["Hf", "Hf", "Hf", "Hf", "Hf", "Hf", "Hf", "Hf", "Hf", "Rh", "Rh", "Rh", "Rh", "Rh", "Rh", "Rh", "Rh", "Rh", "As", "As", "As", "As", "As", "Hf", "In", "In", "In", "In", "In", "As", "As", "As", "As", "As", "In", "In", "In", "In", "In", "As", "As", "As", "As", "As", "In", "In", "In", "In", "In", "As", "As", "As", "As", "As", "In", "In", "In", "In", "In", "As", "As", "As", "As", "As", "In", "In", "In", "In", "In", "As", "As", "As", "As", "As", "In", "In", "In", "In", "In", "As", "As", "As", "As", "As", "In", "In", "In", "In", "In", "As", "As", "As", "As", "As", "In", "In", "In", "In", "In", "In", "As", "As", "As", "Rh", "Rh", "Rh", "Rh", "Rh", "Rh", "Rh", "Rh", "Rh", "Hf", "Hf", "Hf", "Hf", "Hf", "Hf", "Hf", "Hf", "Hf", "Rh", "Rh", "Rh", "Rh", "Rh", "Rh", "Rh", "Rh", "Rh", "Hf", "Hf", "Hf", "Hf", "Hf", "Hf", "Hf", "Hf", "Hf", "Rh", "Rh", "Rh", "Rh", "Rh", "Rh", "Rh", "Rh", "Rh", "Hf", "Hf", "Hf", "Hf", "Hf", "Hf", "Hf", "Hf", "Hf", "Rh", "Rh", "Rh", "Rh", "Rh", "Rh", "Rh", "Rh", "Rh"], "cartesian_positions_angstrom": [[-4.507, 3.928, -15.839], [-1.534, 2.487, -15.865], [-6.039, 8.174, -15.698], [-7.504, 5.194, -15.72], [1.254, 8.264, -15.721], [-3.127, 6.758, -15.582], [-0.099, 5.439, -15.626], [-4.626, 10.978, -15.564], [-1.57, 9.589, -15.508], [-2.15, 4.41, -14.291], [-2.14, 11.848, -14.209], [-5.511, 6.002, -14.236], [-3.533, 1.994, -14.292], [3.325, 9.024, -14.148], [0.505, 2.996, -14.077], [-3.482, 9.364, -13.775], [-1.415, 7.136, -13.705], [1.505, 6.772, -13.621], [-4.369, 4.073, -12.99], [0.158, 8.761, -12.915], [-3.852, 7.19, -12.798], [-4.785, 11.22, -12.777], [-0.157, 5.134, -12.76], [-6.132, 8.632, -12.606], [-7.351, 5.374, -12.307], [-1.728, 2.304, -12.166], [-2.027, 10.522, -11.69], [-2.023, 6.391, -10.982], [2.017, 6.742, -10.74], [-6.593, 4.114, -10.094], [-2.171, 4.008, -10.002], [-6.45, 8.519, -9.957], [2.146, 9.126, -9.883], [-2.065, 8.682, -9.758], [-4.398, 4.298, -8.541], [-0.042, 4.249, -8.418], [-8.646, 4.316, -8.422], [-4.306, 8.632, -8.347], [0.085, 8.724, -8.254], [-0.013, 10.9, -6.839], [-4.322, 6.419, -6.929], [-4.332, 10.81, -6.877], [0.021, 2.13, -6.863], [0.011, 6.45, -6.908], [2.16, 6.478, -5.344], [-2.16, 2.16, -5.344], [-2.16, 6.478, -5.344], [-2.16, 10.797, -5.344], [-6.478, 6.478, -5.344], [2.16, 8.638, -3.818], [-2.16, 4.319, -3.818], [-2.16, 8.638, -3.818], [-6.478, 4.319, -3.818], [2.16, 4.319, -3.818], [-4.319, 8.638, -2.29], [0.0, 0.0, -2.29], [0.0, 4.319, -2.29], [0.0, 8.638, -2.29], [-4.319, 4.319, -2.29], [-4.319, 10.797, -0.764], [0.0, 2.16, -0.764], [0.0, 6.478, -0.764], [-4.319, 2.16, -0.764], [-4.319, 6.478, -0.764], [-2.16, 6.478, 0.764], [-2.16, 10.797, 0.764], [-6.478, 6.478, 0.764], [2.16, 6.478, 0.764], [-2.16, 2.16, 0.764], [-2.16, 8.638, 2.29], [-6.478, 4.319, 2.29], [2.16, 4.319, 2.29], [2.16, 8.638, 2.29], [-2.16, 4.319, 2.29], [0.0, 4.319, 3.818], [0.0, 8.638, 3.818], [-4.319, 4.319, 3.818], [-4.319, 8.638, 3.818], [4.319, 8.638, 3.818], [0.0, 6.478, 5.344], [-4.319, 2.16, 5.344], [-4.319, 6.478, 5.344], [-4.319, 10.797, 5.344], [0.0, 2.16, 5.344], [-6.497, 6.526, 6.831], [2.17, 6.449, 6.908], [-2.173, 2.09, 6.871], [-2.154, 6.396, 6.85], [-2.152, 10.799, 6.849], [-2.002, 8.599, 8.299], [-6.387, 4.373, 8.328], [1.962, 4.283, 8.449], [-1.926, 4.247, 8.442], [2.102, 8.643, 8.527], [-4.292, 8.535, 9.476], [-4.165, 4.247, 9.798], [-0.029, 8.029, 10.098], [0.013, 4.558, 10.436], [-1.664, 1.557, 10.68], [-7.501, 4.758, 10.666], [-0.919, 10.711, 11.074], [-4.878, 10.657, 11.074], [-3.29, 6.517, 11.165], [-0.923, 6.58, 12.25], [-4.106, 8.568, 12.3], [0.343, 2.436, 12.414], [-2.831, 11.265, 12.413], [-2.423, 3.751, 12.407], [-5.293, 5.138, 12.378], [0.679, 9.526, 12.456], [1.829, 5.417, 12.476], [3.284, 8.225, 12.641], [-1.791, 8.914, 13.553], [-6.053, 7.485, 13.702], [-4.634, 3.102, 13.797], [-0.33, 4.58, 13.86], [1.075, 7.445, 13.941], [-7.499, 4.66, 13.974], [-3.196, 6.018, 13.82], [-1.74, 1.767, 14.019], [-4.705, 10.4, 14.098], [-5.31, 5.336, 15.534], [-2.518, 3.949, 15.6], [0.46, 2.488, 15.626], [-2.412, 11.014, 15.497], [0.345, 9.606, 15.565], [3.226, 8.269, 15.759], [-3.87, 8.15, 15.407], [-1.12, 6.797, 15.4], [1.774, 5.254, 15.667], [-4.65, 3.163, 17.168], [-1.784, 1.765, 17.272], [-7.505, 4.601, 17.228], [-1.807, 8.887, 17.119], [1.053, 7.472, 17.237], [-4.642, 10.348, 17.27], [-3.185, 6.081, 17.192], [-0.354, 4.628, 17.226], [-6.022, 7.486, 17.168], [-5.344, 5.334, 18.83], [-2.558, 3.93, 18.926], [0.47, 2.443, 18.829], [-2.46, 11.05, 18.771], [0.321, 9.648, 18.815], [3.259, 8.227, 18.859], [-3.942, 8.2, 19.0], [-1.103, 6.794, 18.988], [1.842, 5.282, 18.86], [-4.689, 3.159, 20.576], [-1.775, 1.748, 20.51], [-7.505, 4.561, 20.544], [-1.796, 8.96, 20.582], [1.105, 7.526, 20.521], [-4.639, 10.383, 20.535], [-3.25, 6.05, 20.547], [-0.324, 4.612, 20.5], [-6.109, 7.455, 20.565], [-5.468, 5.157, 22.288], [-2.538, 3.89, 22.155], [0.355, 2.28, 22.131], [-2.495, 11.053, 22.351], [0.399, 9.675, 22.173], [3.271, 8.211, 22.084], [-3.996, 8.297, 22.223], [-0.967, 6.874, 22.165], [1.892, 5.45, 22.133]]}, "structure_relaxed_in_r2scan": {"lattice_angstrom": [[4.319, 8.638, 0.0], [-8.638, 4.319, 0.0], [1.369, 2.065, 39.773]], "species": ["Hf", "Hf", "Hf", "Hf", "Hf", "Hf", "Hf", "Hf", "Hf", "Rh", "Rh", "Rh", "Rh", "Rh", "Rh", "Rh", "Rh", "Rh", "As", "As", "As", "As", "As", "Hf", "In", "In", "In", "In", "In", "As", "As", "As", "As", "As", "In", "In", "In", "In", "In", "As", "As", "As", "As", "As", "In", "In", "In", "In", "In", "As", "As", "As", "As", "As", "In", "In", "In", "In", "In", "As", "As", "As", "As", "As", "In", "In", "In", "In", "In", "As", "As", "As", "As", "As", "In", "In", "In", "In", "In", "As", "As", "As", "As", "As", "In", "In", "In", "In", "In", "As", "As", "As", "As", "As", "In", "In", "In", "In", "In", "In", "As", "As", "As", "Rh", "Rh", "Rh", "Rh", "Rh", "Rh", "Rh", "Rh", "Rh", "Hf", "Hf", "Hf", "Hf", "Hf", "Hf", "Hf", "Hf", "Hf", "Rh", "Rh", "Rh", "Rh", "Rh", "Rh", "Rh", "Rh", "Rh", "Hf", "Hf", "Hf", "Hf", "Hf", "Hf", "Hf", "Hf", "Hf", "Rh", "Rh", "Rh", "Rh", "Rh", "Rh", "Rh", "Rh", "Rh", "Hf", "Hf", "Hf", "Hf", "Hf", "Hf", "Hf", "Hf", "Hf", "Rh", "Rh", "Rh", "Rh", "Rh", "Rh", "Rh", "Rh", "Rh"], "cartesian_positions_angstrom": [[-4.581, 3.992, -15.897], [-1.621, 2.586, -15.824], [-6.049, 8.281, -15.812], [-7.521, 5.315, -15.773], [1.162, 8.34, -15.723], [-3.175, 6.923, -15.721], [-0.167, 5.494, -15.669], [-4.672, 11.043, -15.588], [-1.631, 9.711, -15.54], [-2.464, 4.671, -14.447], [-2.276, 11.975, -14.231], [-5.394, 6.006, -14.259], [-3.607, 2.095, -14.245], [3.324, 9.072, -14.231], [0.62, 3.123, -14.205], [-3.453, 9.443, -13.728], [-1.382, 7.239, -13.862], [1.567, 6.781, -13.667], [-4.492, 4.007, -12.888], [0.199, 8.776, -12.921], [-3.774, 7.222, -12.834], [-4.717, 11.336, -12.773], [-0.156, 5.199, -12.803], [-6.092, 8.66, -12.712], [-7.324, 5.508, -12.345], [-1.737, 2.281, -12.202], [-2.021, 10.559, -11.645], [-1.987, 6.395, -11.049], [1.981, 6.728, -10.822], [-6.612, 4.166, -10.095], [-2.178, 4.019, -10.02], [-6.429, 8.514, -10.017], [2.122, 9.077, -9.852], [-2.047, 8.666, -9.75], [-4.411, 4.315, -8.554], [-0.024, 4.248, -8.462], [-8.657, 4.308, -8.415], [-4.31, 8.634, -8.382], [0.08, 8.706, -8.218], [-0.015, 10.91, -6.831], [-4.324, 6.434, -6.917], [-4.329, 10.798, -6.868], [0.021, 2.143, -6.866], [0.01, 6.424, -6.89], [2.16, 6.478, -5.344], [-2.16, 2.16, -5.344], [-2.16, 6.478, -5.344], [-2.16, 10.797, -5.344], [-6.478, 6.478, -5.344], [2.16, 8.638, -3.818], [-2.16, 4.319, -3.818], [-2.16, 8.638, -3.818], [-6.478, 4.319, -3.818], [2.16, 4.319, -3.818], [-4.319, 8.638, -2.29], [0.0, 0.0, -2.29], [0.0, 4.319, -2.29], [0.0, 8.638, -2.29], [-4.319, 4.319, -2.29], [-4.319, 10.797, -0.764], [0.0, 2.16, -0.764], [0.0, 6.478, -0.764], [-4.319, 2.16, -0.764], [-4.319, 6.478, -0.764], [-2.16, 6.478, 0.764], [-2.16, 10.797, 0.764], [-6.478, 6.478, 0.764], [2.16, 6.478, 0.764], [-2.16, 2.16, 0.764], [-2.16, 8.638, 2.29], [-6.478, 4.319, 2.29], [2.16, 4.319, 2.29], [2.16, 8.638, 2.29], [-2.16, 4.319, 2.29], [0.0, 4.319, 3.818], [0.0, 8.638, 3.818], [-4.319, 4.319, 3.818], [-4.319, 8.638, 3.818], [4.319, 8.638, 3.818], [0.0, 6.478, 5.344], [-4.319, 2.16, 5.344], [-4.319, 6.478, 5.344], [-4.319, 10.797, 5.344], [0.0, 2.16, 5.344], [-6.5, 6.548, 6.837], [2.178, 6.442, 6.939], [-2.177, 2.065, 6.892], [-2.146, 6.422, 6.869], [-2.156, 10.744, 6.862], [-1.997, 8.592, 8.368], [-6.514, 4.367, 8.299], [1.967, 4.277, 8.485], [-1.851, 4.243, 8.422], [2.113, 8.633, 8.554], [-4.294, 8.542, 9.568], [-4.188, 4.303, 9.534], [0.0, 8.049, 10.187], [0.032, 4.57, 10.533], [-1.644, 1.542, 10.752], [-7.462, 4.871, 10.715], [-0.84, 10.91, 11.123], [-4.93, 10.705, 11.061], [-3.359, 6.422, 11.194], [-0.971, 6.567, 12.3], [-4.043, 8.54, 12.342], [0.347, 2.452, 12.507], [-2.865, 11.278, 12.318], [-2.379, 3.732, 12.527], [-5.093, 4.794, 12.145], [0.679, 9.6, 12.504], [1.878, 5.45, 12.581], [3.311, 8.263, 12.727], [-1.775, 8.976, 13.556], [-6.026, 7.488, 13.681], [-4.582, 3.101, 13.948], [-0.307, 4.617, 13.908], [1.07, 7.49, 13.962], [-7.384, 4.669, 13.926], [-3.204, 6.04, 13.878], [-1.684, 1.755, 14.106], [-4.654, 10.432, 14.122], [-5.296, 5.366, 15.607], [-2.489, 3.946, 15.671], [0.504, 2.496, 15.632], [-2.399, 11.076, 15.63], [0.347, 9.634, 15.652], [3.289, 8.222, 15.791], [-3.825, 8.2, 15.422], [-1.108, 6.842, 15.429], [1.828, 5.332, 15.675], [-4.622, 3.172, 17.31], [-1.741, 1.749, 17.362], [-7.47, 4.624, 17.278], [-1.782, 8.89, 17.238], [1.06, 7.496, 17.323], [-4.6, 10.345, 17.392], [-3.133, 6.131, 17.308], [-0.31, 4.675, 17.279], [-5.971, 7.523, 17.205], [-5.337, 5.349, 18.893], [-2.482, 3.892, 18.949], [0.516, 2.502, 18.749], [-2.429, 11.12, 18.97], [0.393, 9.66, 18.976], [3.252, 8.207, 18.955], [-3.95, 8.179, 19.122], [-0.992, 6.769, 19.132], [1.827, 5.314, 18.934], [-4.636, 3.2, 20.689], [-1.702, 1.768, 20.641], [-7.507, 4.636, 20.643], [-1.754, 8.947, 20.664], [1.129, 7.507, 20.673], [-4.654, 10.354, 20.634], [-3.211, 6.026, 20.616], [-0.275, 4.572, 20.636], [-6.124, 7.422, 20.652], [-5.481, 5.156, 22.465], [-2.473, 3.867, 22.337], [0.365, 2.313, 22.454], [-2.478, 11.062, 22.328], [0.435, 9.688, 22.337], [3.282, 8.191, 22.247], [-3.964, 8.214, 22.315], [-0.968, 6.862, 22.327], [1.856, 5.407, 22.322]]}}, {"contact_face": "(100)", "contact_strains_percent": [5.0, 5.0], "area_angstrom2": 93.3, "formula": "As45Hf30In40Rh32", "electron_barrier_eV": -0.37, "hole_barrier_eV": 0.62, "interface_energy_J_per_m2": 0.43, "rough_electron_barriers_at_the_semiconductors_upper_and_lower_faces_from_the_field_in_its_middle_eV": [-0.56, -0.17], "k_mesh": [4, 4, 1], "largest_force_eV_per_angstrom": 0.102, "relaxation_settled": true, "thickest_mixed_layer_angstrom": 1.2, "contact_atoms": 62, "contact_atoms_over_3.6_angstrom_from_the_semiconductors": 30, "structure_from_the_learned_potential": {"lattice_angstrom": [[4.319, 8.638, 0.0], [-8.638, 4.319, 0.0], [4.946, 2.161, 37.251]], "species": ["Rh", "Rh", "Rh", "Rh", "Rh", "Rh", "Rh", "Rh", "Hf", "Hf", "Hf", "Hf", "Hf", "Hf", "Hf", "As", "Rh", "As", "As", "Rh", "As", "Rh", "As", "In", "In", "In", "In", "In", "As", "As", "As", "As", "As", "In", "In", "In", "In", "In", "As", "As", "As", "As", "As", "In", "In", "In", "In", "In", "As", "As", "As", "As", "As", "In", "In", "In", "In", "In", "As", "As", "As", "As", "As", "In", "In", "In", "In", "In", "As", "As", "As", "As", "As", "In", "In", "In", "In", "In", "As", "As", "As", "As", "As", "In", "In", "In", "In", "In", "As", "As", "As", "As", "As", "In", "In", "In", "In", "In", "Rh", "As", "As", "As", "As", "Rh", "Rh", "Rh", "As", "Hf", "Hf", "Hf", "Hf", "Hf", "Hf", "Hf", "Rh", "Rh", "Rh", "Rh", "Rh", "Rh", "Rh", "Rh", "Rh", "Hf", "Hf", "Hf", "Hf", "Hf", "Hf", "Hf", "Hf", "Rh", "Rh", "Rh", "Rh", "Rh", "Rh", "Rh", "Rh", "Hf", "Hf", "Hf", "Hf", "Hf", "Hf", "Hf", "Hf"], "cartesian_positions_angstrom": [[-2.466, 10.216, -16.246], [-1.296, 6.347, -16.164], [-5.454, 8.714, -16.293], [-3.652, 2.555, -16.304], [-0.506, 3.2, -16.143], [-4.778, 5.53, -16.229], [2.278, 7.426, -16.031], [-7.938, 4.585, -16.265], [-2.722, 4.418, -14.555], [-5.784, 3.481, -14.58], [-1.714, 1.173, -14.64], [-6.798, 6.652, -14.538], [1.373, 5.505, -14.242], [-4.365, 10.886, -14.385], [-2.146, 8.417, -14.333], [-4.896, 8.385, -13.82], [-1.104, 6.123, -13.5], [-0.37, 3.565, -13.492], [0.572, 7.975, -13.871], [0.296, 10.348, -13.586], [-8.053, 4.611, -13.521], [-4.372, 6.054, -13.323], [-4.418, 3.782, -12.299], [-2.512, 10.737, -11.738], [2.677, 6.517, -11.618], [-2.529, 6.445, -11.305], [-2.225, 2.226, -11.476], [-6.109, 6.354, -11.274], [2.186, 4.36, -10.017], [-2.195, 8.7, -9.981], [2.219, 8.623, -10.014], [-6.587, 4.16, -9.888], [-2.106, 4.302, -9.799], [0.01, 8.624, -8.485], [-4.334, 8.653, -8.391], [-4.358, 4.242, -8.378], [0.082, 4.352, -8.375], [4.268, 8.669, -8.335], [-0.001, 10.729, -6.875], [-4.327, 6.457, -6.904], [-4.329, 10.801, -6.861], [0.01, 2.193, -6.859], [0.013, 6.512, -6.888], [2.16, 6.478, -5.344], [-2.16, 2.16, -5.344], [-2.16, 6.478, -5.344], [-2.16, 10.797, -5.344], [-6.478, 6.478, -5.344], [2.16, 8.638, -3.818], [-2.16, 4.319, -3.818], [-2.16, 8.638, -3.818], [-6.478, 4.319, -3.818], [2.16, 4.319, -3.818], [-4.319, 8.638, -2.29], [0.0, 0.0, -2.29], [0.0, 4.319, -2.29], [0.0, 8.638, -2.29], [-4.319, 4.319, -2.29], [-4.319, 10.797, -0.764], [0.0, 2.16, -0.764], [0.0, 6.478, -0.764], [-4.319, 2.16, -0.764], [-4.319, 6.478, -0.764], [-2.16, 6.478, 0.764], [-2.16, 10.797, 0.764], [-6.478, 6.478, 0.764], [2.16, 6.478, 0.764], [-2.16, 2.16, 0.764], [-2.16, 8.638, 2.29], [-6.478, 4.319, 2.29], [2.16, 4.319, 2.29], [2.16, 8.638, 2.29], [-2.16, 4.319, 2.29], [0.0, 4.319, 3.818], [0.0, 8.638, 3.818], [-4.319, 4.319, 3.818], [-4.319, 8.638, 3.818], [4.319, 8.638, 3.818], [0.0, 6.478, 5.344], [-4.319, 2.16, 5.344], [-4.319, 6.478, 5.344], [-4.319, 10.797, 5.344], [0.0, 2.16, 5.344], [-6.47, 6.524, 6.837], [2.154, 6.549, 6.815], [-2.153, 2.181, 6.842], [-2.155, 6.473, 6.877], [-2.17, 10.689, 6.891], [2.09, 4.409, 8.314], [2.036, 8.688, 8.413], [-6.497, 4.317, 8.322], [-2.054, 8.536, 8.524], [-2.157, 4.302, 8.488], [-0.089, 0.16, 9.824], [-4.373, 8.622, 9.848], [-4.341, 3.767, 9.879], [-0.012, 4.313, 10.012], [0.064, 9.052, 10.23], [-6.474, 4.479, 11.382], [-3.016, 10.627, 11.432], [-5.883, 6.821, 11.442], [1.192, 7.001, 12.218], [-2.765, 6.807, 12.312], [-0.347, 10.91, 12.147], [3.846, 8.287, 12.408], [1.459, 4.431, 12.174], [-2.225, 3.123, 12.538], [-4.356, 4.893, 13.128], [0.584, 2.017, 13.268], [-0.748, 5.246, 13.295], [1.671, 9.328, 13.484], [-5.131, 10.128, 13.307], [-1.707, 8.928, 13.372], [-2.56, 11.988, 13.768], [-4.867, 7.61, 13.587], [0.305, 7.43, 14.897], [-0.35, 10.678, 15.065], [3.903, 8.733, 15.238], [1.335, 4.377, 15.014], [-1.675, 3.071, 15.062], [-6.155, 5.451, 15.222], [-2.608, 6.615, 15.011], [-3.457, 9.935, 15.302], [-2.58, 11.932, 16.871], [-1.552, 8.622, 16.562], [1.708, 9.69, 16.606], [2.637, 6.562, 16.33], [-4.94, 7.696, 16.265], [-3.799, 4.344, 16.301], [-0.675, 5.386, 16.444], [0.508, 2.276, 16.669], [-6.138, 5.572, 18.232], [-0.31, 10.776, 18.031], [-1.593, 3.221, 18.096], [3.867, 8.798, 18.202], [-4.069, 9.834, 18.15], [-3.032, 6.616, 17.967], [0.515, 7.637, 17.984], [1.44, 4.549, 18.011], [-2.828, 11.947, 19.892], [-1.854, 8.879, 19.59], [1.634, 9.84, 19.817], [2.525, 6.67, 19.524], [-5.117, 7.695, 19.496], [-3.933, 4.434, 19.465], [-0.782, 5.679, 19.479], [0.448, 2.28, 20.078]]}, "structure_relaxed_in_r2scan": {"lattice_angstrom": [[4.319, 8.638, 0.0], [-8.638, 4.319, 0.0], [4.905, 2.042, 37.261]], "species": ["Rh", "Rh", "Rh", "Rh", "Rh", "Rh", "Rh", "Rh", "Hf", "Hf", "Hf", "Hf", "Hf", "Hf", "Hf", "As", "Rh", "As", "As", "Rh", "As", "Rh", "As", "In", "In", "In", "In", "In", "As", "As", "As", "As", "As", "In", "In", "In", "In", "In", "As", "As", "As", "As", "As", "In", "In", "In", "In", "In", "As", "As", "As", "As", "As", "In", "In", "In", "In", "In", "As", "As", "As", "As", "As", "In", "In", "In", "In", "In", "As", "As", "As", "As", "As", "In", "In", "In", "In", "In", "As", "As", "As", "As", "As", "In", "In", "In", "In", "In", "As", "As", "As", "As", "As", "In", "In", "In", "In", "In", "Rh", "As", "As", "As", "As", "Rh", "Rh", "Rh", "As", "Hf", "Hf", "Hf", "Hf", "Hf", "Hf", "Hf", "Rh", "Rh", "Rh", "Rh", "Rh", "Rh", "Rh", "Rh", "Rh", "Hf", "Hf", "Hf", "Hf", "Hf", "Hf", "Hf", "Hf", "Rh", "Rh", "Rh", "Rh", "Rh", "Rh", "Rh", "Rh", "Hf", "Hf", "Hf", "Hf", "Hf", "Hf", "Hf", "Hf"], "cartesian_positions_angstrom": [[-2.33, 10.23, -16.236], [-1.191, 6.242, -16.128], [-5.226, 8.694, -16.267], [-3.612, 2.601, -16.34], [-0.469, 3.228, -16.133], [-4.496, 5.709, -16.242], [2.279, 7.391, -16.003], [-8.01, 4.608, -16.25], [-2.67, 4.414, -14.528], [-5.784, 3.643, -14.615], [-1.726, 1.165, -14.716], [-6.796, 6.685, -14.599], [1.397, 5.496, -14.287], [-4.303, 10.873, -14.308], [-2.325, 8.173, -14.458], [-4.93, 8.398, -13.779], [-1.049, 6.062, -13.411], [-0.311, 3.553, -13.403], [0.399, 7.983, -14.131], [0.339, 10.38, -13.688], [-8.054, 4.628, -13.57], [-4.4, 6.051, -13.349], [-4.491, 3.767, -12.322], [-2.675, 10.721, -11.69], [2.661, 6.519, -11.635], [-2.579, 6.485, -11.314], [-2.313, 2.171, -11.5], [-6.176, 6.419, -11.32], [2.175, 4.391, -9.984], [-2.19, 8.705, -9.934], [2.188, 8.603, -9.995], [-6.562, 4.19, -9.91], [-2.134, 4.282, -9.843], [0.005, 8.614, -8.463], [-4.336, 8.651, -8.383], [-4.354, 4.249, -8.39], [0.045, 4.352, -8.393], [4.277, 8.681, -8.366], [-0.001, 10.74, -6.864], [-4.325, 6.456, -6.884], [-4.331, 10.816, -6.856], [0.006, 2.194, -6.853], [0.007, 6.5, -6.867], [2.16, 6.478, -5.344], [-2.16, 2.16, -5.344], [-2.16, 6.478, -5.344], [-2.16, 10.797, -5.344], [-6.478, 6.478, -5.344], [2.16, 8.638, -3.818], [-2.16, 4.319, -3.818], [-2.16, 8.638, -3.818], [-6.478, 4.319, -3.818], [2.16, 4.319, -3.818], [-4.319, 8.638, -2.29], [0.0, 0.0, -2.29], [0.0, 4.319, -2.29], [0.0, 8.638, -2.29], [-4.319, 4.319, -2.29], [-4.319, 10.797, -0.764], [0.0, 2.16, -0.764], [0.0, 6.478, -0.764], [-4.319, 2.16, -0.764], [-4.319, 6.478, -0.764], [-2.16, 6.478, 0.764], [-2.16, 10.797, 0.764], [-6.478, 6.478, 0.764], [2.16, 6.478, 0.764], [-2.16, 2.16, 0.764], [-2.16, 8.638, 2.29], [-6.478, 4.319, 2.29], [2.16, 4.319, 2.29], [2.16, 8.638, 2.29], [-2.16, 4.319, 2.29], [0.0, 4.319, 3.818], [0.0, 8.638, 3.818], [-4.319, 4.319, 3.818], [-4.319, 8.638, 3.818], [4.319, 8.638, 3.818], [0.0, 6.478, 5.344], [-4.319, 2.16, 5.344], [-4.319, 6.478, 5.344], [-4.319, 10.797, 5.344], [0.0, 2.16, 5.344], [-6.464, 6.516, 6.851], [2.153, 6.521, 6.834], [-2.151, 2.136, 6.87], [-2.151, 6.45, 6.873], [-2.171, 10.711, 6.904], [2.137, 4.395, 8.344], [2.039, 8.638, 8.445], [-6.448, 4.328, 8.328], [-2.01, 8.529, 8.479], [-2.117, 4.285, 8.467], [-0.047, 0.19, 9.794], [-4.282, 8.594, 9.846], [-4.274, 3.77, 9.892], [0.022, 4.319, 10.043], [0.04, 9.067, 10.246], [-6.367, 4.567, 11.332], [-3.095, 10.719, 11.369], [-5.97, 6.958, 11.473], [0.758, 7.06, 12.27], [-2.953, 6.909, 12.294], [-0.46, 10.937, 12.131], [4.001, 8.642, 12.438], [1.324, 4.551, 12.282], [-2.396, 3.145, 12.578], [-4.476, 4.963, 13.182], [0.853, 2.13, 13.555], [-0.98, 5.251, 13.364], [1.772, 9.335, 13.456], [-5.428, 10.497, 13.314], [-1.655, 8.886, 13.375], [-2.62, 11.92, 13.713], [-4.988, 7.859, 13.604], [0.264, 7.548, 14.906], [-0.404, 10.795, 15.069], [3.868, 8.701, 15.255], [1.272, 4.59, 15.037], [-1.593, 3.07, 15.068], [-6.128, 5.236, 15.355], [-2.744, 6.708, 14.997], [-3.544, 9.865, 15.218], [-2.653, 11.805, 16.848], [-1.597, 8.677, 16.573], [1.701, 9.73, 16.554], [2.616, 6.546, 16.375], [-5.07, 7.667, 16.203], [-3.756, 4.356, 16.379], [-0.719, 5.5, 16.49], [0.502, 2.264, 16.854], [-6.088, 5.293, 18.273], [-0.33, 10.794, 18.059], [-1.669, 3.415, 18.048], [3.869, 8.667, 18.22], [-4.064, 9.626, 18.127], [-3.011, 6.623, 17.994], [0.549, 7.724, 17.992], [1.385, 4.582, 17.998], [-2.745, 11.772, 19.89], [-1.805, 8.78, 19.618], [1.77, 9.804, 19.708], [2.562, 6.557, 19.538], [-5.211, 7.566, 19.428], [-3.863, 4.366, 19.571], [-0.754, 5.711, 19.56], [0.496, 2.127, 20.321]]}}], "notes_on_the_results": {"notes": ["in cells 1, 2 and 4 the two interfaces together are rich in the semiconductor's anions, as the search could choose among a face's endings and add atoms; a real contact with fewer to draw on could have another barrier", "the chemical potentials given are in the middle of the range that the two crystals allow; the search could add or remove atoms at those, as if from a reservoir, and the interface energy includes what that gained; had the two crystals been their only source, with pure elements left over, the same cells would give about 0.8 J/m², or less if those elements reacted in turn", "at electron barriers under 0.11 eV the Fermi level is inside r²SCAN's own conduction band, whose electrons may hold the barrier up"]}, "run_times": ["structure search with the learned potential PET-MAD, 5 runs (66 to 166 atoms): 482 to 1,006 s each on 16 vCPUs (AMD EPYC, Intel Xeon).", "r²SCAN relaxation in our DFT code, 4 runs (94 to 166 atoms): 275 to 1,210 s each on 16 vCPUs (AMD EPYC).", "r²SCAN single point in our DFT code (157 atoms): 859 s on 60 vCPUs (AMD EPYC).", "r²SCAN single point in our DFT code (94 atoms): 225 s on 16 vCPUs (AMD EPYC).", "r²SCAN single point in our DFT code, 2 runs (147 to 166 atoms): 297 to 303 s each on 60 vCPUs (AMD EPYC)."]}